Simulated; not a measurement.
{"formula": "Ti5VIr4", "space_group": "Pmma", "property": "magnetic moments under pressure", "method": {"name": "r²SCAN, from cells of slightly less and more volume with the shape and atoms relaxed, at 0 K", "program": "dft", "known_error": "In our tests of r²SCAN on three strongly magnetic metals, the net moment's fall with pressure was within 12% of the measured one in two of them, but three times too small in YFe₂, and in 29 crystals whose d ln m/d ln V was 1 or more, another meta-GGA found no magnetic order in half, and typically differed by a factor of two in the rest."}, "notes": ["The values leave out spin–orbit coupling.", "The remaining notes are on the crystal's structure and ground state.", "r²SCAN can give a metal moments that are too large, or that the real one lacks, and can choose the wrong order."], "caution": "Some of these results are doubtful; see the notes after them.", "structure": {"cell": {"a": 4.422, "b": 15.005, "c": 4.525}, "sites": [["Ti", "2e", 0.25, 0, 0.2283], ["Ti", "4k", 0.25, 0.1971, 0.2332], ["Ti", "4k", 0.25, 0.3986, 0.2458], ["V", "2f", 0.25, 0.5, 0.7421], ["Ir", "4k", 0.25, 0.0981, 0.714], ["Ir", "4k", 0.25, 0.2957, 0.7303]], "relaxed_in": "r²SCAN", "starting_structure": "a calculated one from the Alexandria database"}, "values": {"log_moment_slope_with_log_volume": 3.84, "hydrostatic_bulk_modulus_GPa": 198}, "ground_state": {"method": "r²SCAN", "program": "dft", "energy_above_hull_meV_per_atom": 94, "magnetic_order": "antiferromagnetic"}, "notes_on_the_results": {"notes": ["With 2% less and more volume (steps of 0.02 in ln V), and the shape and atoms relaxed, in the same magnetic order, the pressure changes by +4.15 and −3.79 GPa, which is a bulk modulus of 198 GPa. Each 1% of volume changes a by 0.31%, b by 0.19% and c by 0.50%.", "The integral of the spin density's size, which is 0.24 μB per atom, changes by −7.70% when squeezed and by +7.64% when stretched, so d ln m/d ln V is 3.84.", "Its elastic constants didn't settle whether the structure is mechanically stable, and these results are for it with its symmetry kept.", "The remaining notes are on the crystal's structure and ground state.", "The crystal's relaxation began in space group P4/mmm with 10 atoms in the primitive cell, and didn't keep that symmetry.", "Against the structure on which the magnetic orders were first compared, the lowest one's relaxation strains the crystal by up to 2.1% and shifts atoms by up to 0.16 Å."]}, "run_times": {"this_property": ["r²SCAN relaxation in a fixed cell, 6 runs (40 atoms, 162 k-points, spin-polarised): from 2.1 min to 7.1 min (both of those: 5 steps) on 16 vCPUs, summing to 27 min."]}}